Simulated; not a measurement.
{"formula": "KCoI3", "space_group": "P6_3/mmc", "property": "magnetic ground state among collinear orders", "method": {"name": "r²SCAN+U+rVV10 (U = 2.3 eV on Co)", "program": "dft", "known_error": "On oxides and halides with a U in our tests, it told rightly whether a magnet has a net moment or is an antiferromagnet in 158 of 184, missed measured ordered moments by 0.3 μB on average, and gave an order to 10 of 11 that really have none. Its competing phases and elements may have used any of our builds. Put on one zero, their energies agreed within 0.13 meV per atom in nine of ten, but about one magnetic run in fifty ended in another state."}, "notes": ["The moments are spins alone, and a site's is that within a sphere whose radius is about 0.4 of its atom's shortest bond.", "The values with spin–orbit coupling rest on a further run, with no atom moved and the spins started along c. All the others leave it out.", "In our tests on five chlorides and bromides, the gap in r²SCAN with a U was up to 1.5 eV too narrow.", "With spin–orbit coupling a gap in r²SCAN+U+rVV10 is usually too narrow, so it needn't be nearer the real one than the gap without."], "caution": "Some of these results are doubtful; see the notes after them.", "structure": {"cell": {"a": 7.908, "c": 6.64}, "sites": [["K", "2c", "1/3", "2/3", 0.25], ["Co", "2a", 0, 0, 0], ["I", "6h", 0.8345, 0.669, 0.25]], "relaxed_in": "r²SCAN+U+rVV10 (U = 2.3 eV on Co)", "starting_structure": "a guess, made by putting other elements into a structure that a learned potential had relaxed, and scaling its cell"}, "values": {"magnetic_order": "antiferromagnetic", "kind_of_order_is_decided_in_this_method": true, "net_moment_μB_per_formula_unit": 0.0, "site_moments_μB": {"Co": [2.61, -2.61]}, "with_spin_orbit": {"sizes_of_spin_moments_μB": {"Co": 2.61}}, "without_it_on_the_same_k_points": {"sizes_of_spin_moments_μB": {"Co": 2.61}}, "list_of_orders": [{"order": "the ground state's order (spins opposed in all of the Co–Co pairs at 3.33 Å and 2/3 at 7.91 Å)", "energy_meV_per_magnetic_atom": -6.5}, {"order": "spins opposed in half of the Co–Co pairs at 3.33 Å and 2/3 at 7.91 Å", "energy_meV_per_magnetic_atom": -6.2}, {"order": "spins opposed in none of the Co–Co pairs at 3.33 Å and 2/3 at 7.91 Å", "energy_meV_per_magnetic_atom": -5.7}, {"order": "spins opposed in all of the Co–Co pairs at 3.33 Å and none at 7.91 Å", "energy_meV_per_magnetic_atom": -3.2}, {"order": "parallel spins", "energy_meV_per_magnetic_atom": 0}]}, "ground_state": {"method": "r²SCAN+U+rVV10", "program": "dft", "energy_above_hull_meV_per_atom": 71}, "notes_on_the_results": {"notes": ["By their coarse meshes of k-points, the list's energies can be several meV off.", "Spins are opposed in all of the Co–Co pairs at 3.32 Å. The spins form alternating (102) layers, 3.0 Å apart.", "This is the lowest state found from seven collinear starts. The list's distances and energies, per Co, are from rougher runs with fewer k-points, on the structure relaxed from parallel spins. With the two compared states relaxed and with the full k-points, this state lies 6.3 meV per Co below parallel spins. In rougher runs, whose k-points may differ, another magnetic order lies only 0.8 meV per Co above the one that is given, and has a gap in r²SCAN+U+rVV10 that is about 0.6 eV narrower. The list leaves out further states, from −1.6 up.", "The electrons with a U may settle in several states, and this is the lowest that a search found in this cell.", "The ground state's band edges weren't searched for again with spin–orbit coupling, so its gap with that may be too wide."]}}